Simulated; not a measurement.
{"formula": "Ca2YAg3", "space_group": "P4/mmm", "property": "optical response and colour of a metal", "method": {"name": "r²SCAN", "program": "dft", "known_error": "In our tests on 21 metals, its reflectance near 633 nm missed the measured one by 4 percentage points in the median, but by 19 to 28 in copper, TiN and AuAl₂, and in an earlier test by 38 in VN."}, "notes": ["The spectrum is that of independent particles, without local fields or spin–orbit coupling. The free electrons' damping isn't calculated, but taken as 0.1 eV. The transitions between bands are smeared by 0.1 eV, and their lifetimes, which would smooth peaks and dips, are left out.", "A reflectance is a flat surface's at normal incidence, and the colour is that of its mirror reflection in daylight. They and ε are means over polarisations. The film is free-standing and has that mean ε, and the sunlight is AM1.5G. The sphere is far smaller than the wavelength, and a value for a range is a mean over photon energy.", "r²SCAN puts the filled d bands of Ag too high, so any transitions from them begin too low, in a true metal by some tenths of an eV.", "The lowest plasmon is taken as the first energy at which ε₁ rises through zero with an ε₂ under 2, or under 5 if that zero is sharp. The strongest peak of energy loss can lie far higher. Over 8 eV ε₁ often grazes zero, so the plasmon can be many eV wide, and another zero could have counted. Its energy hasn't been tested against measurement."], "values": {"unscreened_plasma_energy_of_free_electrons_eV": 4.86, "least_unscreened_plasma_energy_over_polarisations_eV": 4.02, "polarisation_of_plasmon_and_onset": "across c", "lowest_plasmon_eV": 10.28, "interband_onset_eV": null, "reflectance_percent": {"450 nm": 43, "550 nm": 54, "633 nm": 55, "650 nm": 58}, "permittivity_at_633_nm": {"ε1": -4.6, "ε2": 6.6}, "interband_ε2": {"0.5 eV": 84, "0.75 eV": 37, "1 eV": 15, "1.25 eV": 8.1, "1.5 eV": 6.5, "2 eV": 6.7, "3 eV": 4.4, "5 eV": 3.3}, "plasmonic_quality_−ε1/ε2_at_633_nm": 0.69, "colour_CIELAB": {"L*": 78, "a*": -1, "b*": 11, "C*": 11}, "sunlight_absorbed_by_an_opaque_piece_percent": 33, "daylight_through_a_10_nm_film_percent": 52, "width_of_hyperbolic_range_eV": 0.0, "absorption_of_a_small_sphere_in_water_um2_per_um3": {"400 to 700 nm": 44, "700 to 1350 nm": 6.4}, "mean_interband_ε2_from_800_to_2500_nm": 25}, "structure": {"cell": {"a": 3.666, "c": 11.009}, "sites": [["Ca", "2g", 0, 0, 0.3308], ["Y", "1a", 0, 0, 0], ["Ag", "1d", 0.5, 0.5, 0.5], ["Ag", "2h", 0.5, 0.5, 0.1524]], "relaxed_in": "r²SCAN", "starting_structure": "a calculated one from the Alexandria database"}, "ground_state": {"method": "r²SCAN", "program": "dft", "energy_above_hull_meV_per_atom": 21, "magnetic_order": "none"}, "notes_on_the_results": {"notes": ["The free electrons' plasma energy is 4.86 eV (5.2 across c and 4.0 along c). The plasmon is given for light polarised across c, where the crystal conducts best. That polarisation's ε₁ first rises through zero at 3.40 eV, but with an ε₂ of 4.0 that is too damped to count as a plasmon. With such a loss a zero counts only if its width is under a fifth of its energy, and this one's width is 2.32 eV. The lowest zero that is sharp, or has little loss, is the plasmon at 10.28 eV.", "Up to 8 eV, the mean ε₂ of the transitions between bands has local peaks of 7.0 at 2.1 eV, 5.9 at 4.4 eV and 4.7 at 6.0 eV. For light polarised across c, the ε₂ of the transitions between bands is already over 1 at 0.3 eV, the lowest energy that is looked at, so no onset is given. A clear window, in which it stays under 1 just above the plasmon, is looked for only where the plasmon lies under 5 eV.", "At 633 nm, depending on the polarisation, it reflects 58% across c and 50% along c, a contrast of 8 points.", "Between 0.5 and 5 eV, a small sphere of it in water absorbs with its most prominent peak at 4.84 eV, where its cross-section for each volume is 92 μm² per μm³ and ε is −0.95 + 3.6i. The sphere's plasmon needs ε₁ near −3.5 and a small ε₂.", "From 7.12 eV to 7.51 eV, ε₁ is negative for one polarisation and positive for another, and that is the widest of several such stretches. But to count as hyperbolic it has to be larger in size than ε₂ in both, and no such range is 0.05 eV wide. Within that stretch it comes nearest at 7.41 eV, where ε is 0.49 + 3.5i across c and −0.44 + 3.3i along c."]}, "run_times": {"this_property": ["r²SCAN single point with independent-particle optics (6 atoms, 392 k-points, 103 bands, k·p interpolation between the k-points): 61 s on 4 vCPUs (AMD EPYC)."]}}